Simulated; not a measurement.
{"formula": "YInO3", "space_group": "P6_3cm", "property": "formation and cohesive energy", "units": {"formation energy": "eV per atom", "cohesive energy": "eV per atom"}, "notes": ["The measured volume is a single paper's, mostly at room temperature, and other papers' can differ from it by 1 or 2%.", "These energies are for 0 K, without zero-point motion, and without spin–orbit coupling unless their method names it.", "The starting structure is a measured one from the Crystallography Open Database, with 30 atoms in the primitive cell.", "A method without structure_from relaxed the crystal itself. Its time sums all of its runs on this crystal, with any search of magnetic orders. A method with structure_from starts from that ground state, whose runs its time leaves out, and so does one with relaxed_again_from, which then relaxes the crystal by its own method. Runs on elements and free atoms, which many crystals share, are mostly left out too. Machines differ, so like runs' times can differ severalfold. K-points are counted before symmetry."], "calculated": {"the local density approximation": [{"method": "LDA", "program": "dft", "notes": ["Its PAW files were made for PBE, and in tests two programs' LDA formation energies typically differed by 0.01 eV per atom, and by 0.02 in oxides."], "values": {"formation energy": -2.902}, "volume_above_measured_percent": -2.7, "vCPU_hours": 0.22, "longest_run": "LDA single point (30 atoms, 32 k-points, spin-polarised): 31 s on 4 vCPUs (Intel Xeon)"}], "GGAs": [{"method": "BLYP", "program": "dft", "values": {"formation energy": -2.664}, "volume_above_measured_percent": 6.8, "vCPU_hours": 0.24, "longest_run": "BLYP relaxation (30 atoms, 32 k-points, 6 steps): 30 s on 4 vCPUs (Intel Xeon)"}, {"method": "PBE", "program": "dft", "values": {"formation energy": -2.561}, "volume_above_measured_percent": 3.7, "vCPU_hours": 0.29, "longest_run": "PBE relaxation (30 atoms, 32 k-points, 5 steps): 42 s on 4 vCPUs (AMD EPYC)"}, {"method": "PBEsol", "program": "dft", "values": {"formation energy": -2.646}, "volume_above_measured_percent": 0.1, "vCPU_hours": 0.34, "longest_run": "PBEsol single point with band energies (30 atoms, 32 k-points, bands at 40 k-points): 35 s on 16 vCPUs (Intel Xeon)"}, {"method": "revPBE", "program": "dft", "values": {"formation energy": -2.414}, "volume_above_measured_percent": 5.6, "vCPU_hours": 0.23, "longest_run": "revPBE relaxation (30 atoms, 32 k-points, 5 steps): 34 s on 4 vCPUs (Intel Xeon)"}, {"method": "RPBE", "program": "dft", "values": {"formation energy": -2.402}, "volume_above_measured_percent": 6.4, "vCPU_hours": 0.25, "longest_run": "RPBE relaxation (30 atoms, 32 k-points, 5 steps): 40 s on 4 vCPUs (AMD EPYC)"}], "GGAs with dispersion forces": [{"method": "PBE+D3", "program": "dft", "values": {"formation energy": -2.64}, "volume_above_measured_percent": 1.9, "vCPU_hours": 0.25, "longest_run": "PBE+D3 single point (30 atoms, 108 k-points): 46 s on 4 vCPUs (Intel Xeon)", "notes_on_the_results": {"notes": ["Its formation energy is from hcp Y (space group P6_3/mmc), fcc In (space group Fm-3m, not its usual form) and O₂ molecules."]}}, {"method": "revPBE+D3", "program": "dft", "values": {"formation energy": -2.567}, "volume_above_measured_percent": 2.1, "vCPU_hours": 0.27, "longest_run": "revPBE+D3 relaxation (30 atoms, 32 k-points, 5 steps): 40 s on 4 vCPUs (AMD EPYC)", "notes_on_the_results": {"notes": ["Its formation energy is from hcp Y (space group P6_3/mmc), fcc In (space group Fm-3m, not its usual form) and O₂ molecules."]}}], "meta-GGAs": [{"method": "r²SCAN", "program": "dft", "values": {"formation energy": -2.857, "cohesive energy": 5.87}, "volume_above_measured_percent": 1.1, "vCPU_hours": 0.32, "longest_run": "r²SCAN single point (30 atoms, 108 k-points): 53 s on 4 vCPUs (Intel Xeon)", "notes_on_the_results": {"notes": ["Its formation energy is from hcp Y (space group P6_3/mmc, ferromagnetic in r²SCAN, unlike the real metal; the moments lower it by about 40 meV per atom), tetragonal In (space group I4/mmm) and O₂ molecules."]}}, {"method": "r²SCAN+D3", "program": "dft", "values": {"formation energy": -2.898}, "volume_above_measured_percent": 0.3, "vCPU_hours": 0.26, "longest_run": "r²SCAN+D3 single point (30 atoms, 32 k-points, spin-polarised): 30 s on 4 vCPUs (AMD EPYC)", "notes_on_the_results": {"notes": ["Its formation energy is from hcp Y (space group P6_3/mmc, ferromagnetic in r²SCAN+D3, unlike the real metal; the moments lower it by about 40 meV per atom), fcc In (space group Fm-3m, not its usual form) and O₂ molecules."]}}, {"method": "r²SCAN+D4", "program": "dft", "values": {"formation energy": -2.906}, "volume_above_measured_percent": 0.4, "vCPU_hours": 0.26, "longest_run": "r²SCAN+D4 single point (30 atoms, 108 k-points): 30 s on 4 vCPUs (AMD EPYC)", "notes_on_the_results": {"notes": ["Its formation energy is from hcp Y (space group P6_3/mmc, ferromagnetic in r²SCAN+D4, unlike the real metal; the moments lower it by about 40 meV per atom), fcc In (space group Fm-3m, not its usual form) and O₂ molecules."]}}, {"method": "r²SCAN+rVV10", "program": "dft", "values": {"formation energy": -2.912, "cohesive energy": 6.02}, "volume_above_measured_percent": 0.3, "vCPU_hours": 0.25, "longest_run": "r²SCAN+rVV10 single point (30 atoms, 32 k-points, spin-polarised): 42 s on 4 vCPUs (Intel Xeon Platinum 8488C)", "notes_on_the_results": {"notes": ["Its formation energy is from hcp Y (space group P6_3/mmc, ferromagnetic in r²SCAN+rVV10, unlike the real metal; the moments lower it by about 40 meV per atom), fcc In (space group Fm-3m) and O₂ molecules."]}}], "hybrid functionals": [{"method": "B3LYP", "program": "dft", "values": {"formation energy": -2.822}, "volume_above_measured_percent": 3.3, "vCPU_hours": 0.88, "longest_run": "B3LYP relaxation (30 atoms, 18 k-points, 5 steps): 77 s on 16 vCPUs (AMD EPYC)", "notes_on_the_results": {"notes": ["Its formation energy is from hcp Y (space group P6_3/mmc, antiferromagnetic in the lowest state that our search found in B3LYP, unlike the real metal), tetragonal In (space group I4/mmm) and O₂ molecules."]}}, {"method": "HSE06", "program": "dft", "values": {"formation energy": -2.675}, "volume_above_measured_percent": 0.5, "vCPU_hours": 0.81, "longest_run": "HSE06 relaxation (30 atoms, 18 k-points, 4 steps): 74 s on 16 vCPUs (AMD EPYC)", "notes_on_the_results": {"notes": ["Its formation energy is from hcp Y (space group P6_3/mmc, ferromagnetic in the lowest state that our search found in HSE06, unlike the real metal; the moments lower it by about 50 meV per atom), tetragonal In (space group I4/mmm) and O₂ molecules."]}}, {"method": "HSE06+D3", "program": "dft", "values": {"formation energy": -2.76}, "volume_above_measured_percent": -1.6, "vCPU_hours": 0.87, "longest_run": "HSE06+D3 relaxation (30 atoms, 18 k-points, 5 steps): 75 s on 16 vCPUs (Intel Xeon)", "notes_on_the_results": {"notes": ["Its formation energy is from hcp Y (space group P6_3/mmc, antiferromagnetic in the lowest state that our search found in HSE06+D3, unlike the real metal), fcc In (space group Fm-3m, not its usual form) and O₂ molecules."]}}, {"method": "HSEsol", "program": "dft", "values": {"formation energy": -2.761}, "volume_above_measured_percent": -1.8, "vCPU_hours": 1.9, "longest_run": "HSEsol relaxation (30 atoms, 18 k-points, 6 steps): 4.0 min on 16 vCPUs (AMD EPYC)", "notes_on_the_results": {"notes": ["Its formation energy is from hcp Y (space group P6_3/mmc, ferromagnetic in the lowest state that our search found in HSEsol, unlike the real metal), tetragonal In (space group I4/mmm) and O₂ molecules."]}}, {"method": "PBE0", "program": "dft", "values": {"formation energy": -2.697}, "volume_above_measured_percent": 0.5, "vCPU_hours": 0.85, "longest_run": "PBE0 relaxation (30 atoms, 18 k-points, 4 steps): 73 s on 16 vCPUs (AMD EPYC)", "notes_on_the_results": {"notes": ["Its formation energy is from hcp Y (space group P6_3/mmc, ferromagnetic in the lowest state that our search found in PBE0, unlike the real metal), tetragonal In (space group I4/mmm) and O₂ molecules."]}}, {"method": "r²SCAN0", "program": "dft", "values": {"formation energy": -2.891}, "volume_above_measured_percent": -0.6, "vCPU_hours": 0.8, "longest_run": "r²SCAN0 relaxation (30 atoms, 18 k-points, 5 steps): 58 s on 16 vCPUs (AMD EPYC)", "notes_on_the_results": {"notes": ["Its formation energy is from hcp Y (space group P6_3/mmc, antiferromagnetic in the lowest state that our search found in r²SCAN0, unlike the real metal), tetragonal In (space group I4/mmm) and O₂ molecules."]}}, {"method": "r²SCANh", "program": "dft", "values": {"formation energy": -2.871}, "volume_above_measured_percent": 0.4, "vCPU_hours": 0.83, "longest_run": "r²SCAN single point with band energies (30 atoms, 32 k-points, bands at 40 k-points): 81 s on 4 vCPUs (Intel Xeon Platinum 8375C)", "notes_on_the_results": {"notes": ["Its formation energy is from hcp Y (space group P6_3/mmc, ferromagnetic in the lowest state that our search found in r²SCANh, unlike the real metal; the moments lower it by about 75 meV per atom), tetragonal In (space group I4/mmm) and O₂ molecules."]}}]}}